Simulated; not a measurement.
{"formula": "Ag5(PO4)Te", "space_group": "P4/nmm", "property": "surface energy and band edges", "of": {"face": "(1 0 0)", "termination": "2 Ag, with O at 0.27 Å beneath it as cut"}, "method": {"name": "r²SCAN on a slab, with HSE06 for the band edges that are marked so", "program": "dft", "known_error": "In our tests on ten faces, ionisation energies were on average 0.4 eV off in HSE06 and 0.8 in r²SCAN, and up to 1.1 and 1.7 too low (MgO), and seven faces' affinities 0.3 and 0.4 eV off on average, and up to 0.9 and 1.2; the surface energy is untested."}, "notes": ["The cut breaks 11.6 Ag–O (2.37 to 2.49 Å) and 7.8 Ag–Te (3.09 Å) bonds per nm², besides 3.9 Ag–Ag (3.03 Å) contacts, for the two new faces together.", "The slab is bare and stoichiometric. A learned potential (PET-OMat) chose its cut and starting positions, from which r²SCAN relaxed it, with its middle held. A reconstruction may have been missed.", "The values leave out spin–orbit coupling.", "The remaining notes are on the crystal's structure and ground state.", "r²SCAN puts Cu's and Ag's filled d levels too high, so such a compound's gap is typically 0.8 to 1.5 eV too narrow, and can close."], "structure": {"origin_choice": 2, "cell": {"a": 6.986, "c": 7.387}, "sites": [["Ag", "2c", 0.25, 0.25, 0.0347], ["Ag", "8j", 0.0283, 0.0283, 0.2982], ["P", "2a", 0.75, 0.25, 0], ["O", "8i", 0.25, 0.5673, 0.8807], ["Te", "2c", 0.25, 0.25, 0.5112]], "relaxed_in": "r²SCAN", "starting_structure": "a calculated one from the Materials Project", "slab": {"atoms": 66, "thickness_A": 21.0, "surface_cell": {"a": 6.99, "b": 7.39, "gamma": 90.0}}}, "values": {"surface_energy_J_per_m2": 0.44, "ionisation_energy_eV": 4.89, "electron_affinity_eV": 4.16, "ionisation_energy_hse06_eV": 5.23, "electron_affinity_hse06_eV": 3.85, "gap_at_face_eV": 0.73, "tensile_surface_stress_averaged_over_directions_N_per_m": 0.6, "outer_atoms_move_out_from_slab_middle_A": {"Ag": -0.37}}, "ground_state": {"method": "r²SCAN", "program": "dft", "energy_above_hull_meV_per_atom": 0, "magnetic_order": "none"}, "run_times": {"this_property": ["The learned potential PET-OMat, first guess at the structure, which DFT may not use (22 atoms): 8 s on 4 vCPUs (AMD EPYC).", "The learned potential PET-OMat, screening and relaxations of candidate slabs, 3 runs (at most 128 atoms): from 1.7 min (1 face) to 9.7 min (13 faces) on 16 vCPUs (Intel Xeon), summing to 14 min.", "r²SCAN relaxation in a fixed cell, 6 runs (cell with vacuum): from 24 s (66 atoms, 16 k-points, 3 steps) to 2.1 min (88 atoms, 12 k-points, 6 steps) on 16 vCPUs (AMD EPYC), summing to 5.3 min.", "r²SCAN single point, 8 runs (cell with vacuum): from 13 s (44 atoms, 9 k-points) to 52 s (88 atoms, 15 k-points) on 16 vCPUs (AMD EPYC), summing to 4.0 min.", "r²SCAN single point, 4 runs: from 20 s (44 atoms, 9 k-points, cell with vacuum) to 32 s (22 atoms, 105 k-points) on 4 vCPUs (AMD EPYC), summing to 95 s.", "r²SCAN single point with band energies, 3 runs (cell with vacuum): from 48 s (66 atoms, 25 k-points, bands at 10 k-points) to 1.9 min (88 atoms, 15 k-points, bands at 14 k-points) on 16 vCPUs (AMD EPYC), summing to 3.8 min.", "r²SCAN single point with band energies (22 atoms, 54 k-points, bands at 1 k-point): 17 s on 4 vCPUs (AMD EPYC).", "HSE06 single point with band energies (22 atoms, 54 k-points, bands at 1 k-point): 75 s on 16 vCPUs (Intel Xeon).", "HSE06 single point, 3 runs (cell with vacuum): from 90 s (44 atoms, 9 k-points) to 4.9 min (66 atoms, 6 k-points) on 16 vCPUs (AMD EPYC), summing to 8.2 min.", "Together these used 9.9 vCPU-hours.", "These runs were for 3 cuts of its faces together."]}}